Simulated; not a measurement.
{"formula": "CuCl", "space_group": "F-43m", "property": "the elastic constants, and the bulk, shear and Young's moduli, in a hybrid", "method": {"name": "small strains in a hybrid, starting from the crystal as relaxed in HSEsol", "program": "dft", "run_in": "HSEsol", "as_run": ["The DFT code strained the relaxed crystal in HSEsol. Its stresses are corrected for a coarse k-mesh by runs of r²SCAN."], "in_general": "The crystal is strained slightly along each independent direction, in the hybrid that relaxed it and its own magnetic order. Each cell's atoms are relaxed on a coarse k-mesh, and r²SCAN's change of stress on a fine one corrects for that, except in a magnetic or correlated insulator, or where a strain nearly closes r²SCAN's gap. The moduli are Hill's means at 0 K. The DFT code relaxes the crystal and each strained cell's atoms, and gives the stresses. Our own scripts combine them and fit the constants."}, "notes": ["The DFT code strained the relaxed crystal in HSEsol. Its stresses are corrected for a coarse k-mesh by runs of r²SCAN."], "structure": {"cell": {"a": 5.343}, "sites": [["Cu", "4a", 0, 0, 0], ["Cl", "4c", 0.25, 0.25, 0.25]], "relaxed_in": "HSEsol", "starting_structure": "a measured one from the Crystallography Open Database"}, "values": {"bulk_modulus_in_GPa": 56, "shear_modulus_in_GPa": 12, "Young's_modulus_in_GPa": 33}, "notes_on_the_results": {"notes": ["Elastic constants in GPa (atoms relaxed under strains of about 1%): C₁₁ = 64.6, C₁₂ = 51.8, C₄₄ = 17.3.", "A polycrystal, by Hill's mean: bulk modulus 56.1 GPa, shear modulus 11.6 GPa, Young's modulus 32.5 GPa, Poisson's ratio 0.40.", "Held at the hybrid's lattice and not its own, and with its atoms relaxed, r²SCAN gives a bulk modulus of 59.1 GPa and a shear modulus of 8.9 GPa."]}, "run_times": {"this_calculation": ["r²SCAN relaxation in a fixed cell for the elastic constants, 3 runs (2 atoms, 11×11×11 k-mesh): from 4 s (1 step) to 22 s (3 steps) on 4 vCPUs (Intel Xeon), summing to 48 s.", "HSEsol relaxation in a fixed cell for the elastic constants, 2 runs (2 atoms, 6×6×6 k-mesh, 3 steps): 16 to 20 s each on 16 vCPUs (AMD EPYC).", "r²SCAN single point for the elastic constants, 4 runs (2 atoms): from 2 s (6×6×6 k-mesh) to 4 s (11×11×11 k-mesh) on 4 vCPUs, summing to 12 s.", "Together these used 14 vCPU-minutes."]}}